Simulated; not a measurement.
{"formula": "Ba2IrPdZn6", "space_group": "Fm-3m", "property": "orbital make-up of the electronic states", "method": {"name": "r²SCAN, with Löwdin's projections of the states", "program": "our DFT code", "known_error": "In our tests on 61 crystals, our DFT code and VASP agreed within 0.05 eV on a centre and 1 point on a share nine times in ten, but another choice of orbitals often changes a share by 10 to 60% of itself, and typically moves a centre by 0.1 eV, or by 0.3 for an early metal's d and 0.7 for a metal's p."}, "notes": ["Our DFT code projects the states on free atoms' orbitals, made orthogonal by Löwdin's method, and our own script averages over energy, so counts and shares are approximate.", "A shell's centre is the mean energy of the middle 80% of its filled states, over all its element's atoms, and its marks are the means around their 10% and 90% points. Its count includes its share of the bonds, so a formally empty shell has one too.", "In our tests against measurement (in arXiv:1505.05245 and arXiv:2007.11150), r²SCAN put the d states of Zn and Cd 1.6 to 3.2 eV too high.", "Energies are from the Fermi level, and states are counted down to −12 eV, or −17 for Ba 5p and Zn 3d. A shell may have gaps between its marks, so its centre is a mean and needn't be a level. Weight in a distant band can pull a mark far out, and the centre too.", "Densities of states are of both spins, and are converged to about 5%, except beside narrow peaks and in dips. Those at the Fermi level are averaged over about 0.1 eV, so beside a steep edge they take in its tail.", "The empty d shell of Ba is projected on for the shares, and not for the counts.", "The d shell of Ba is wide enough to take in part of the neighbours' states, so its weight at the Fermi level can be too high.", "These states are calculated without spin–orbit coupling, which would split Ba 5p and Ir 5d."], "caution": "Some of these results are doubtful; see the notes after them.", "values": {"filled_shells": {"Ba 5p": {"electrons_per_atom": 6.0, "centre_eV": -14.23, "lower_mark_eV": -14.3, "upper_mark_eV": -14.2}, "Ir 5d": {"electrons_per_atom": 8.7, "centre_eV": -2.64, "lower_mark_eV": -4.9, "upper_mark_eV": -1.8}, "Pd 4d": {"electrons_per_atom": 9.6, "centre_eV": -3.49, "lower_mark_eV": -5.0, "upper_mark_eV": -2.6}, "Zn 3d": {"electrons_per_atom": 10.0, "centre_eV": -7.12, "lower_mark_eV": -7.4, "upper_mark_eV": -6.9}}, "states_at_the_fermi_level_per_eV_per_atom": 0.22, "mean_states_per_eV_per_atom_in_ranges_from_the_fermi_level": {"−1.5 to 0 eV": 0.33, "−0.3 to 0 eV": 0.39, "0 to 0.3 eV": 0.24, "0 to 1.5 eV": 0.39}, "shares_at_the_fermi_level_percent": {"Ba 5d": 42, "Ir 5d": 4, "Pd 4d": 3, "Zn 3d": 1, "the rest": 50}, "states_at_the_fermi_level_per_eV_per_atom_of_its_element": {"Ba 5d": 0.47, "Ir 5d": 0.087, "Pd 4d": 0.071, "Zn 3d": 0.004}}, "structure": {"cell": {"a": 9.757}, "sites": [["Ba", "8c", 0.25, 0.25, 0.25], ["Ir", "4a", 0, 0, 0], ["Pd", "4b", 0.5, 0.5, 0.5], ["Zn", "24e", 0.2491, 0, 0]], "relaxed_in": "r²SCAN", "starting_structure": "a calculated one from the Alexandria database"}, "ground_state": {"method": "r²SCAN", "program": "our DFT code", "energy_above_hull_meV_per_atom": 26, "magnetic_order": "none"}, "notes_on_the_results": {"notes": ["Within 1.5 eV of the Fermi level the density of states, per eV and atom and averaged over about 0.1 eV, is highest (0.79) at +0.60 eV. It stays above half of that from +0.28 to +0.88 eV. Within 1.5 eV of the Fermi level it is lowest (0.12) at the lower end of that range.", "The rest of the states lies in shells that aren't named, such as most elements' outer s, or in no orbital, as between the atoms. At the Fermi level it is so large that the named shells are a poor description. Most metals' empty p shells aren't projected on, so their neighbours' counts and shares take in part of that weight."]}, "run_times": {"this_property": ["Our DFT code, r²SCAN single point with density of states, 2 runs (10 atoms, 7×7×7 k-mesh, 12×12×12 k-mesh for the density of states): 14 s each on 16 vCPUs (AMD EPYC).", "Of these, the runs added for the analysis of the shells (methods run: r²SCAN) used 3.7 vCPU-minutes.", "Of these, the runs added for the analysis of the Fermi level (methods run: r²SCAN) used 3.7 vCPU-minutes.", "A calculation may also rest on runs that weren't added for it."]}}